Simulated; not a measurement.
{"series": "Dopants on 0.781% of the C sites of 4H-SiC (3.8×10²⁰ cm⁻³)", "what_changes": "the dopant", "about": "These values are gathered from the members' own records, and the series may have further members that aren't given here. A pair of members is compared in the methods that have both. The methods disagree on it if two put it in opposite orders, each by more than any stated margin, and it's otherwise too close to tell if one is within that margin. Signs are counted likewise. A percentage is null where the mean size is within the margin. Agreement between methods doesn't show that they're right.", "quantities": [{"quantity": "free electrons for each dopant, with holes negative", "methods_and_checks": ["Plane-wave PAW calculations in VASP 6.6.1 (our patched build) of ordered supercells with the undoped lattice, on r²SCAN's structures (with rVV10 in a layered host), with no spin–orbit coupling. Our own script unfolds their bands onto the host's."], "agreement": {"margin": 0.15, "all methods": {"on_each_pair's_order": {"agree": 24, "disagree": 0, "too_close_to_tell": 21}}, "TASK against r²SCAN": {"on_each_pair's_order": {"agree": 24, "disagree": 0, "too_close_to_tell": 21}, "mean_difference": 0.0, "mean_absolute_difference_as_percent_of_the_mean_size": 0.0}, "LAK against r²SCAN": {"on_each_pair's_order": {"agree": 18, "disagree": 0, "too_close_to_tell": 18}, "mean_difference": 0.0, "mean_absolute_difference_as_percent_of_the_mean_size": 0.0}}}, {"quantity": "the gap between the cell's own filled and empty bands, at the undoped lattice, in eV", "methods_and_checks": ["Plane-wave PAW calculations in VASP 6.6.1 (our patched build) of ordered supercells with the undoped lattice, on r²SCAN's structures (with rVV10 in a layered host), with no spin–orbit coupling. Our own script unfolds their bands onto the host's. It's over the k-points that were run, and counts the dopant's own bands. It's negative where they overlap, and isn't given where the carriers are clearly free or a band is partly filled."], "agreement": {"margin": 0.01, "all methods": {"on_each_pair's_order": {"agree": 3, "disagree": 0}}, "TASK against r²SCAN": {"on_each_pair's_order": {"agree": 3, "disagree": 0}, "mean_difference": 0.249, "mean_absolute_difference_as_percent_of_the_mean_size": 18.3}, "LAK against r²SCAN": {"on_each_pair's_order": {"agree": 3, "disagree": 0}, "mean_difference": 0.288, "mean_absolute_difference_as_percent_of_the_mean_size": 21.2}}}, {"quantity": "the change in the gap between the host's band edges, at the undoped lattice, in eV", "methods_and_checks": ["Plane-wave PAW calculations in VASP 6.6.1 (our patched build) of ordered supercells with the undoped lattice, on r²SCAN's structures (with rVV10 in a layered host), with no spin–orbit coupling. Our own script unfolds their bands onto the host's. None of these functionals has the carriers' dynamical screening, which narrows a real doped crystal's gap, and only the hybrid has part of their exchange. The gap's narrowing by carriers missed our check: for Si in β-Ga₂O₃ and Zn in GaAs, HSE06 gave only about 12% of that inferred from measurements, and the meta-GGAs about 5%. For 11 isovalent dopants in tetrahedral hosts and In₂O₃, HSE06's change of gap, with the lattice free, always had the measured sign, and a median error of 0.02 eV, or 18% (15 to 34% in the meta-GGAs). It missed our check on the differences between one host's dopants. The array's shape matters. For 147 dopants in two shapes of cell, scaled to one concentration, r²SCAN's change of gap differed by a median of 0.012 eV (28% of it), and for one in ten by over 0.04 eV, or more than its own size. The edges are the host's own, at Γ and at M, and each is the mean of any states that the dopant splits, at one k-point of the cell. Its own states, a split-off one or another valley may lie further into the gap."], "agreement": {"margin": 0.01, "all methods": {"on_each_pair's_order": {"agree": 19, "disagree": 0, "too_close_to_tell": 2}}, "TASK against r²SCAN": {"on_each_pair's_order": {"agree": 19, "disagree": 0, "too_close_to_tell": 2}, "mean_difference": -0.00443, "mean_absolute_difference_as_percent_of_the_mean_size": 11.0}, "LAK against r²SCAN": {"on_each_pair's_order": {"agree": 19, "disagree": 0, "too_close_to_tell": 2}, "mean_difference": -0.00986, "mean_absolute_difference_as_percent_of_the_mean_size": 21.6}}}, {"quantity": "the change in the gap once the lattice is free, in eV", "methods_and_checks": ["Plane-wave PAW calculations in VASP 6.6.1 (our patched build) of ordered supercells with the undoped lattice, on r²SCAN's structures (with rVV10 in a layered host), with no spin–orbit coupling. Our own script unfolds their bands onto the host's. None of these functionals has the carriers' dynamical screening, which narrows a real doped crystal's gap, and only the hybrid has part of their exchange. The gap's narrowing by carriers missed our check: for Si in β-Ga₂O₃ and Zn in GaAs, HSE06 gave only about 12% of that inferred from measurements, and the meta-GGAs about 5%. For 11 isovalent dopants in tetrahedral hosts and In₂O₃, HSE06's change of gap, with the lattice free, always had the measured sign, and a median error of 0.02 eV, or 18% (15 to 34% in the meta-GGAs). It missed our check on the differences between one host's dopants. The array's shape matters. For 147 dopants in two shapes of cell, scaled to one concentration, r²SCAN's change of gap differed by a median of 0.012 eV (28% of it), and for one in ten by over 0.04 eV, or more than its own size. The edges are the host's own, at Γ and at M, and each is the mean of any states that the dopant splits, at one k-point of the cell. Its own states, a split-off one or another valley may lie further into the gap. To that is added the undoped host's change of gap, in r²SCAN, under the strain that would free the doped cell."], "agreement": {"margin": 0.01, "all methods": {"on_each_pair's_order": {"agree": 18, "disagree": 0, "too_close_to_tell": 3}}, "TASK against r²SCAN": {"on_each_pair's_order": {"agree": 18, "disagree": 0, "too_close_to_tell": 3}, "mean_difference": -0.00471, "mean_absolute_difference_as_percent_of_the_mean_size": 12.5}, "LAK against r²SCAN": {"on_each_pair's_order": {"agree": 18, "disagree": 0, "too_close_to_tell": 3}, "mean_difference": -0.0101, "mean_absolute_difference_as_percent_of_the_mean_size": 24.1}}}, {"quantity": "the lattice's mean linear strain over the dopants' density, in Å³", "methods_and_checks": ["r²SCAN in VASP 6.6.1 (our patched build): the stress of an ordered supercell, relaxed at the undoped lattice, over the host's stiffness. Against measured lattices, for 17 dopants in Si, Ge, diamond, GaAs, GaSb and two oxides, the median error in the strain over the dopants' density was 0.25 Å³, or 9%, with every sign right, which passed our check. In those oxides, Nb's in SrTiO₃ was 1% too large, and Sn's in In₂O₃ 37% too small. It has no layered host."]}, {"quantity": "the Fermi level's depth into the conduction band, in eV", "methods_and_checks": ["Plane-wave PAW calculations in VASP 6.6.1 (our patched build) of ordered supercells with the undoped lattice, on r²SCAN's structures (with rVV10 in a layered host), with no spin–orbit coupling. Our own script unfolds their bands onto the host's. The rise of the absorption edge, or of the Fermi level over the valence edge, missed our check: for 10 donors in oxides and GaN, HSE06's was always above the measured one, by a median of 0.24 eV, or 82%, and the meta-GGAs' by 0.23 to 0.29 eV. It had the right order in 39 of the 41 pairs of one lab's samples that differ by over 0.05 eV. Between two shapes of cell, for 120 donors and acceptors in r²SCAN, the dopant's effect on the Fermi level differed by a median of 0.006 eV (2% of its depth), and for one in ten by over 0.04 eV (9%). Its effect on the mass differed by under 4% of the mass for nine in ten."], "agreement": {"margin": 0.03, "all methods": {"on_each_pair's_order": {"agree": 1, "disagree": 0, "too_close_to_tell": 2}}, "TASK against r²SCAN": {"on_each_pair's_order": {"agree": 1, "disagree": 0, "too_close_to_tell": 2}, "mean_difference": 0.0303, "mean_absolute_difference_as_percent_of_the_mean_size": 16.4}}}, {"quantity": "the electrons' optical mass, in free electron masses", "methods_and_checks": ["Plane-wave PAW calculations in VASP 6.6.1 (our patched build) of ordered supercells with the undoped lattice, on r²SCAN's structures (with rVV10 in a layered host), with no spin–orbit coupling. Our own script unfolds their bands onto the host's. The masses missed our check against measured plasma energies: for 10 pairs of host and dopant, HSE06's median error was 32%, and the meta-GGAs' 19 to 34%. In HSE06, Mo in In₂O₃ got no mass, and counts as a miss. P in Ge was within 1%, Sn in In₂O₃ about 10% too light, C in GaAs 45% too heavy, and Nb in SrTiO₃ 65% too light. Two labs' masses for Al in ZnO themselves differ by a factor of 1.8. Between two shapes of cell, for 120 donors and acceptors in r²SCAN, the dopant's effect on the Fermi level differed by a median of 0.006 eV (2% of its depth), and for one in ten by over 0.04 eV (9%). Its effect on the mass differed by under 4% of the mass for nine in ten."], "agreement": {"margin": 0.03, "all methods": {"on_each_pair's_order": {"agree": 0, "disagree": 0, "too_close_to_tell": 3}}, "TASK against r²SCAN": {"on_each_pair's_order": {"agree": 0, "disagree": 0, "too_close_to_tell": 3}, "mean_difference": -0.0133, "mean_absolute_difference_as_percent_of_the_mean_size": 3.2}}}, {"quantity": "the electrons' optical mass over that of the undoped host's rigid bands with as many, less one, in %", "methods_and_checks": ["Plane-wave PAW calculations in VASP 6.6.1 (our patched build) of ordered supercells with the undoped lattice, on r²SCAN's structures (with rVV10 in a layered host), with no spin–orbit coupling. Our own script unfolds their bands onto the host's. Between two shapes of cell, for 120 donors and acceptors in r²SCAN, the dopant's effect on the Fermi level differed by a median of 0.006 eV (2% of its depth), and for one in ten by over 0.04 eV (9%). Its effect on the mass differed by under 4% of the mass for nine in ten."], "agreement": {"margin": 8.0, "all methods": {"on_each_pair's_order": {"agree": 0, "disagree": 0, "too_close_to_tell": 3}}, "TASK against r²SCAN": {"on_each_pair's_order": {"agree": 0, "disagree": 0, "too_close_to_tell": 3}, "mean_difference": 1.0, "mean_absolute_difference_as_percent_of_the_mean_size": null}}}, {"quantity": "the scattering potential for electrons, in eV Å³", "methods_and_checks": ["Plane-wave PAW calculations in VASP 6.6.1 (our patched build) of ordered supercells with the undoped lattice, on r²SCAN's structures (with rVV10 in a layered host), with no spin–orbit coupling. Our own script unfolds their bands onto the host's. The array folds host states near the conduction edge onto each other, and the dopant's self-consistent potential mixes them. The scattering potential is the root-mean-square matrix element between those that first become nearly level, about 0.00 eV from the edge and 1.18 Å⁻¹ apart, times the cell's volume. Where a second band is nearly level at the same wavevector, the mean includes the element with it too, which may be zero by symmetry. In the Born approximation the rate of scattering between them goes as its square. It isn't a mobility, and says nothing of scattering between other states. It's left out where the dopant mixes them strongly with further levels. It hasn't been checked against measurements."], "agreement": {"margin": 10.0, "all methods": {"on_each_pair's_order": {"agree": 6, "disagree": 0}}, "r²SCAN against TASK": {"on_each_pair's_order": {"agree": 6, "disagree": 0}, "mean_difference": -14.5, "mean_absolute_difference_as_percent_of_the_mean_size": 17.5}, "LAK against TASK": {"on_each_pair's_order": {"agree": 3, "disagree": 0}, "mean_difference": 12.0, "mean_absolute_difference_as_percent_of_the_mean_size": 12.2}}}, {"quantity": "the scattering potential for holes, in eV Å³", "methods_and_checks": ["Plane-wave PAW calculations in VASP 6.6.1 (our patched build) of ordered supercells with the undoped lattice, on r²SCAN's structures (with rVV10 in a layered host), with no spin–orbit coupling. Our own script unfolds their bands onto the host's. The array folds host states near the valence edge onto each other, and the dopant's self-consistent potential mixes them. The scattering potential is the root-mean-square matrix element between those that first become nearly level, about 0.06 eV from the edge and 0.31 Å⁻¹ apart, times the cell's volume. Where a second band is nearly level at the same wavevector, the mean includes the element with it too, which may be zero by symmetry. In the Born approximation the rate of scattering between them goes as its square. It isn't a mobility, and says nothing of scattering between other states. It's left out where the dopant mixes them strongly with further levels. It hasn't been checked against measurements."], "agreement": {"margin": 10.0, "all methods": {"on_each_pair's_order": {"agree": 0, "disagree": 0, "too_close_to_tell": 3}}, "TASK against r²SCAN": {"on_each_pair's_order": {"agree": 0, "disagree": 0, "too_close_to_tell": 3}, "mean_difference": 2.67, "mean_absolute_difference_as_percent_of_the_mean_size": 3.7}, "LAK against r²SCAN": {"on_each_pair's_order": {"agree": 0, "disagree": 0, "too_close_to_tell": 3}, "mean_difference": 1.0, "mean_absolute_difference_as_percent_of_the_mean_size": 1.4}}}]}